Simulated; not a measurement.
{"formula": "BiAmV2O8", "space_group": "I-4m2", "property": "relaxed structure and formation energy", "method": {"name": "r²SCAN", "program": "dft", "known_error": "On compounds of Pa to Cm in our tests, with or without rVV10, it missed over 50 measured formation enthalpies by 0.07 to 0.08 eV per atom and 147 volumes by 2.2% on average."}, "notes": ["DFT took every step of the relaxation. No distortion of lower symmetry was looked for, except any that an order of spins or orbitals brings, so the crystal may be unstable against one.", "The values with spin–orbit coupling rest on a further run, with no atom moved and the spins started along c. All the others leave it out. With Pa to Cm we haven't tested the coupling's effect on the formation energy against measurement, and it can differ much between functionals and between programs.", "The hull is built from a list of measured and predicted phases of these elements, in the same method. Most of those were relaxed by a learned potential and then loosely by DFT, which in a few left the potential's cell as it was.", "In our tests the cohesive energies of 22 transition metals missed by 0.4 eV per atom on average, and a compound carries its elements' errors in proportion.", "In our tests the cohesive energies of Th to Cm missed by up to 1 eV per atom.", "Without spin–orbit coupling, which lowers free atoms of Tl, Pb, Bi and Po, the cohesive energy is too high.", "The density takes Am's mass number as 243.", "A label such as V1 counts that element's sites, in the structure's order.", "Our list of phases has no other structure of this formula, so none was compared.", "Nearly all the compounds of Am from which the hull is built are copies of like elements' compounds, so a missing competing phase is likelier than usual.", "A partly filled 5f shell has several states in r²SCAN, and a calculation can end in one that is up to 0.1 eV per atom above the lowest, with another gap and another ranking of the magnetic orders. In our tests against measurement, r²SCAN bound trivalent americium too weakly, by about 0.8 eV for each Am atom, and tetravalent by 0.4. So it can make americium divalent where it really isn't.", "The moments on americium are the spins alone, without the orbital moment. In trivalent americium, the usual kind, the orbital moment cancels the spin, so americium may really have no moment.", "Americium has no stable isotope, so this crystal is radioactive.", "Its gap is called direct or indirect in the zone of the magnetic cell, which is twice as large as the crystal's primitive cell and folds its bands. r²SCAN puts the filled 5f levels of americium too high and the empty ones too low, so the real gap may be much wider than r²SCAN's, as it was by 1.5 to 2 eV in our tests of three dioxides.", "Its two gaps alone don't show whether spin–orbit coupling has inverted the bands.", "With spin–orbit coupling a gap in r²SCAN is usually too narrow, unless the bands are inverted, so it needn't be nearer the real one than the gap without.", "r²SCAN can choose the wrong magnetic order, or give one to a crystal that really has none."], "values": {"formation_energy_eV_per_atom": -2.561, "energy_above_hull_meV_per_atom": 1, "cohesive_energy_eV_per_atom": 5.61, "band_gap_eV": 0.65, "gap_is_direct": false, "least_direct_gap_eV": 0.7, "density_g_per_cm3": 6.6, "volume_Å3_per_atom": 14.29, "magnetic_order": "antiferromagnetic", "kind_of_order_is_decided_in_this_method": true, "net_moment_μB_per_formula_unit": 0.0, "formation_energy_with_spin_orbit_eV_per_atom": -2.528, "band_gap_with_spin_orbit_eV": 0.4, "dimensions_of_bonding": 3, "is_polar": false, "nearest_neighbours_Å": {"V–O": 1.71, "Am–O": 2.39, "Bi–O": 2.39}, "neighbours": {"Bi": "8 O (4 at 2.39 and 4 at 2.50 Å) [distorted BiO₈ triangular dodecahedron]", "Am": "8 O (4 at 2.39 and 4 at 2.50 Å) [distorted AmO₈ triangular dodecahedron]", "V1": "4 O at 1.72 Å [VO₄ tetrahedron, angles 101 to 114°]", "V2": "4 O at 1.71 Å [VO₄ tetrahedron, angles 101 to 114°]", "O1": "1 V at 1.72 Å, 1 Am at 2.39 Å and 1 Bi at 2.50 Å", "O2": "1 V at 1.71 Å, 1 Bi at 2.39 Å and 1 Am at 2.50 Å"}, "shortest_distances_of_other_pairs_Å": {"Bi–V": 3.21, "Am–V": 3.21, "Bi–Am": 3.99, "V–V": 3.99}, "lowest_mixture_of_other_formulas": [{"formula": "AmVO4", "space_group": "Fddd", "share_of_atoms": 0.5, "formation_energy_eV_per_atom": -3.009, "structure_is_by_analogy": true}, {"formula": "BiVO4", "space_group": "I4_1/a", "share_of_atoms": 0.5, "formation_energy_eV_per_atom": -2.116, "structure_is_from": "the Materials Project"}], "energy_above_that_mixture_meV_per_atom": 1}, "structure": {"cell": {"a": 7.306, "c": 6.426}, "sites": [["Bi", "2a", 0, 0, 0], ["Am", "2c", 0, 0.5, 0.25], ["V", "2b", 0, 0, 0.5], ["V", "2d", 0, 0.5, 0.75], ["O", "8i", 0.1809, 0, 0.6702], ["O", "8i", 0.3196, 0, 0.0801]], "relaxed_in": "r²SCAN", "before_relaxation": {"source": "a guess, made by putting other elements into another crystal's structure, with its cell estimated from like compounds, by learned potentials and a fit to DFT's volumes", "space_group": "I-4m2", "cell": {"a": 7.348, "c": 6.436}, "sites": [["Bi", "2a", 0, 0, 0], ["Am", "2c", 0, 0.5, 0.25], ["V", "2b", 0, 0, 0.5], ["V", "2d", 0, 0.5, 0.75], ["O", "8i", 0.1801, 0, 0.6709], ["O", "8i", 0.3193, 0, 0.0802]]}}, "notes_on_the_results": {"notes": ["Through its 8 O, Bi shares edges with 4 Am and 2 V, and corners with 4 V. Through its 8 O, Am shares edges with 4 Bi and 2 V, and corners with 4 V. Through its 4 O, V1 shares edges with 2 Bi, and corners with 4 Am. Through its 4 O, V2 shares edges with 2 Am, and corners with 4 Bi.", "The formation energy is relative to rhombohedral Bi, distorted double hcp Am (antiferromagnetic in r²SCAN, unlike the real metal), bcc V and O₂ molecules.", "The relaxed crystal is itself among the listed phases, one built by analogy with a form of SmBiV₂O₈."]}, "run_times": {"relaxation_and_ground_state": ["r²SCAN single point, 13 runs (12 atoms, spin-polarised): from 13 s (45 k-points) to 79 s (256 k-points, light settings) on 4 vCPUs, summing to 8.8 min.", "r²SCAN single point, 9 runs (spin-polarised): from 21 s (24 atoms, 96 k-points, light settings) to 2.2 min (24 atoms, 108 k-points) on 16 vCPUs, summing to 9.8 min.", "r²SCAN relaxation, 3 runs (spin-polarised): from 60 s (12 atoms, 6×6×6 k-mesh, 6 steps) to 5.9 min (24 atoms, 63 k-points, 9 steps) on 16 vCPUs, summing to 8.8 min.", "r²SCAN single point with band energies, 3 runs (24 atoms, spin-polarised): from 78 s (32 k-points, bands at 12 k-points) to 2.1 min (108 k-points, bands at 92 k-points) on 16 vCPUs (Intel Xeon), summing to 5.0 min.", "r²SCAN+SOC single point with band energies, 2 runs (24 atoms, 32 k-points): 4.0 min (bands at 12 k-points) and 16 min (with a search for the band edges over many further k-points) on 16 vCPUs (Intel Xeon).", "Together these used 12 vCPU-hours."]}}